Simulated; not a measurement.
{"formula": "CaGaF5", "space_group": "C2/c", "property": "infrared spectrum", "method": {"name": "r²SCAN, from the harmonic vibrations at Γ and the Born charges", "program": "dft", "known_error": "In our tests of r²SCAN on 200 measured infrared and Raman lines of 41 crystals, half of the frequencies were within 1.6% and nine in ten within 7%, soft ones worst, but no intensity was compared with a measurement."}, "notes": ["By symmetry, the optical modes are 8Ag + 10Bg, seen in Raman spectra alone; and 10Au + 11Bu, seen in infrared spectra alone.", "Only a few kinds of bond are examined in naming a mode's motion, so it may also stretch others.", "The lines are at their harmonic, transverse frequencies. Stability away from Γ wasn't calculated. Intensities are areas, averaged over directions and for a mole of the formula as it's written. A relative one has the largest as 100, and is null where symmetry forbids the line. Brackets give the direction of the field that is absorbed. Only the main shares of the kinetic energy are given.", "The remaining notes are on the crystal's structure and ground state.", "The gap of a halide in r²SCAN is typically 25 to 35% too narrow, by our tests."], "values": {"infrared_active_lines": 21, "strongest_line_cm-1": 581, "its_intensity_km_per_mol": 435, "total_intensity_km_per_mol": 1880, "highest_polar_longitudinal_frequency_cm-1": 681, "lines": [{"frequency_cm-1": 42, "symmetry": "Bg", "relative_intensity": null, "raman_active": true, "kinetic_energy": "F 100%"}, {"frequency_cm-1": 50, "symmetry": "Bg", "relative_intensity": null, "raman_active": true, "kinetic_energy": "F 99%"}, {"frequency_cm-1": 71, "symmetry": "Ag", "relative_intensity": null, "raman_active": true, "kinetic_energy": "F 100%"}, {"frequency_cm-1": 111, "symmetry": "Bu (⊥ b)", "relative_intensity": 0, "raman_active": false, "kinetic_energy": "F 71%, Ga 24%"}, {"frequency_cm-1": 133, "symmetry": "Bu (⊥ b)", "relative_intensity": 13, "raman_active": false, "kinetic_energy": "F 65%, Ca 31%"}, {"frequency_cm-1": 135, "symmetry": "Au (∥ b)", "relative_intensity": 2, "raman_active": false, "kinetic_energy": "F 84%"}, {"frequency_cm-1": 167, "symmetry": "Au (∥ b)", "relative_intensity": 3, "raman_active": false, "kinetic_energy": "F 74%, Ga 24%"}, {"frequency_cm-1": 168, "symmetry": "Ag", "relative_intensity": null, "raman_active": true, "kinetic_energy": "F 100%"}, {"frequency_cm-1": 175, "symmetry": "Au (∥ b)", "relative_intensity": 32, "raman_active": false, "kinetic_energy": "F 74%, Ca 18%"}, {"frequency_cm-1": 177, "symmetry": "Ag", "relative_intensity": null, "raman_active": true, "kinetic_energy": "F 63%, Ca 37%"}, {"frequency_cm-1": 181, "symmetry": "Bu (⊥ b)", "relative_intensity": 16, "raman_active": false, "kinetic_energy": "Ga 53%, F 33%"}, {"frequency_cm-1": 198, "symmetry": "Bu (⊥ b)", "relative_intensity": 0, "raman_active": false, "kinetic_energy": "F 95%"}, {"frequency_cm-1": 204, "symmetry": "Ag", "relative_intensity": null, "raman_active": true, "kinetic_energy": "Ca 57%, F 43%"}, {"frequency_cm-1": 238, "symmetry": "Bg", "relative_intensity": null, "raman_active": true, "kinetic_energy": "Ca 84%, F 16%"}, {"frequency_cm-1": 241, "symmetry": "Bu (⊥ b)", "relative_intensity": 50, "raman_active": false, "kinetic_energy": "F 61%, Ca 35%"}, {"frequency_cm-1": 245, "symmetry": "Au (∥ b)", "relative_intensity": 12, "raman_active": false, "kinetic_energy": "F 63%, Ga 27%"}, {"frequency_cm-1": 247, "symmetry": "Bu (⊥ b)", "relative_intensity": 11, "raman_active": false, "kinetic_energy": "F 59%, Ga 33%"}, {"frequency_cm-1": 250, "symmetry": "Bg", "relative_intensity": null, "raman_active": true, "kinetic_energy": "F 88%"}, {"frequency_cm-1": 254, "symmetry": "Au (∥ b)", "relative_intensity": 18, "raman_active": false, "kinetic_energy": "F 48%, Ca 32%, Ga 20%"}, {"frequency_cm-1": 257, "symmetry": "Bg", "relative_intensity": null, "raman_active": true, "kinetic_energy": "F 56%, Ca 44%"}, {"frequency_cm-1": 261, "symmetry": "Ag", "relative_intensity": null, "raman_active": true, "kinetic_energy": "F 98%"}, {"frequency_cm-1": 263, "symmetry": "Au (∥ b)", "relative_intensity": 0, "raman_active": false, "kinetic_energy": "F 53%, Ga 46%"}, {"frequency_cm-1": 275, "symmetry": "Bu (⊥ b)", "relative_intensity": 65, "raman_active": false, "kinetic_energy": "F 56%, Ga 23%, Ca 21%"}, {"frequency_cm-1": 281, "symmetry": "Bg", "relative_intensity": null, "raman_active": true, "kinetic_energy": "F 68%, Ca 32%"}, {"frequency_cm-1": 286, "symmetry": "Bg", "relative_intensity": null, "raman_active": true, "kinetic_energy": "F 80%, Ca 20%"}, {"frequency_cm-1": 306, "symmetry": "Au (∥ b)", "relative_intensity": 2, "raman_active": false, "kinetic_energy": "F 60%, Ga 32%"}, {"frequency_cm-1": 321, "symmetry": "Ag", "relative_intensity": null, "raman_active": true, "kinetic_energy": "F 96%"}, {"frequency_cm-1": 322, "symmetry": "Bu (⊥ b)", "relative_intensity": 0, "raman_active": false, "kinetic_energy": "Ca 42%, Ga 41%, F 16%"}, {"frequency_cm-1": 373, "symmetry": "Au (∥ b)", "relative_intensity": 8, "raman_active": false, "kinetic_energy": "Ga 57%, F 35%"}, {"frequency_cm-1": 419, "symmetry": "Bg", "relative_intensity": null, "raman_active": true, "kinetic_energy": "F 99%", "motion": "stretches Ga–F"}, {"frequency_cm-1": 433, "symmetry": "Ag", "relative_intensity": null, "raman_active": true, "kinetic_energy": "F 100%", "motion": "stretches Ga–F"}, {"frequency_cm-1": 447, "symmetry": "Bg", "relative_intensity": null, "raman_active": true, "kinetic_energy": "F 97%", "motion": "stretches Ga–F"}, {"frequency_cm-1": 461, "symmetry": "Bu (⊥ b)", "relative_intensity": 26, "raman_active": false, "kinetic_energy": "F 81%, Ga 18%", "motion": "stretches Ga–F"}, {"frequency_cm-1": 483, "symmetry": "Au (∥ b)", "relative_intensity": 59, "raman_active": false, "kinetic_energy": "F 83%, Ga 17%", "motion": "stretches Ga–F"}, {"frequency_cm-1": 516, "symmetry": "Bu (⊥ b)", "relative_intensity": 12, "raman_active": false, "kinetic_energy": "F 92%", "motion": "stretches Ga–F"}, {"frequency_cm-1": 581, "symmetry": "Bu (⊥ b)", "relative_intensity": 100, "raman_active": false, "kinetic_energy": "F 79%, Ga 20%", "motion": "stretches Ga–F"}, {"frequency_cm-1": 586, "symmetry": "Ag", "relative_intensity": null, "raman_active": true, "kinetic_energy": "F 100%", "motion": "stretches Ga–F"}, {"frequency_cm-1": 601, "symmetry": "Au (∥ b)", "relative_intensity": 2, "raman_active": false, "kinetic_energy": "F 79%, Ga 21%", "motion": "stretches Ga–F"}, {"frequency_cm-1": 620, "symmetry": "Bg", "relative_intensity": null, "raman_active": true, "kinetic_energy": "F 97%", "motion": "stretches Ga–F"}]}, "structure": {"cell": {"a": 8.915, "b": 6.408, "c": 7.56, "beta": 115.21}, "sites": [["Ca", "4e", 0, 0.4552, 0.25], ["Ga", "4a", 0, 0, 0], ["F", "4e", 0, 0.0739, 0.25], ["F", "8f", 0.0127, 0.2924, 0.9714], ["F", "8f", 0.2271, 0.0206, 0.6173]], "relaxed_in": "r²SCAN", "starting_structure": "a calculated one, made by putting other elements into a structure from the Materials Project or the Crystallography Open Database and relaxing it with the learned potential PET-OMat"}, "ground_state": {"method": "r²SCAN", "program": "dft", "energy_above_hull_meV_per_atom": 0, "magnetic_order": "none"}, "notes_on_the_results": {"notes": ["The Born charges, as means over directions and each element's atoms, are 2.40 for Ca, 3.07 for Ga and −1.09 for F. A line's dipole needn't follow from the mean Born charges, since their principal values run from −1.80 to −0.64 for F."]}, "run_times": {"this_property": ["r²SCAN DFPT Γ-point phonons, permittivity and Born charges with their ground state (14 atoms, 60 k-points, further k-points of its own for the field's response): 28 s on 16 vCPUs (Intel Xeon)."]}}